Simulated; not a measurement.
{"formula": "LaRuGa2", "space_group": "P2_1/m", "property": "orbital make-up of the electronic states", "method": {"name": "r²SCAN, with Löwdin's projections of the states", "program": "our DFT code", "known_error": "In our tests on 61 crystals, our DFT code and VASP agreed within 0.05 eV on a centre and 1 point on a share nine times in ten, but another choice of orbitals often changes a share by 10 to 60% of itself, and typically moves a centre by 0.1 eV, or by 0.3 for an early metal's d and 0.7 for a metal's p."}, "notes": ["Our DFT code projects the states on free atoms' orbitals, made orthogonal by Löwdin's method, and our own script averages over energy, so counts and shares are approximate.", "A shell's centre is the mean energy of the middle 80% of its filled states, over all its element's atoms, and its marks are the means around their 10% and 90% points. Its count includes its share of the bonds, so a formally empty shell has one too.", "Energies are from the Fermi level, and states are counted down to −12 eV, or −17 for La 5d, Ga 4s and Ga 4p. A shell may have gaps between its marks, so its centre is a mean and needn't be a level. Weight in a distant band can pull a mark far out, and the centre too.", "Densities of states are of both spins, and are converged to about 5%, except beside narrow peaks and in dips. Those at the Fermi level are averaged over about 0.1 eV, so beside a steep edge they take in its tail.", "The rest of the states lies in shells that aren't named, such as most elements' outer s, or in no orbital, as between the atoms. Most metals' empty p shells aren't projected on, so their neighbours' counts and shares take in part of that weight.", "The d shell of La is wide enough to take in part of the neighbours' states, so its weight in the filled states and at the Fermi level can be too high.", "The f shell of La is empty in the free atom, so its count is mixed in from other states, and its weight in the filled states and at the Fermi level depends much on the projection."], "caution": "The crystal's structure or ground state is in some doubt; see the notes after the results.", "values": {"filled_shells": {"La 5d": {"electrons_per_atom": 2.2, "centre_eV": -2.77, "lower_mark_eV": -6.8, "upper_mark_eV": -0.7}, "La 4f": {"electrons_per_atom": 0.3, "centre_eV": -1.55, "lower_mark_eV": -3.8, "upper_mark_eV": -0.4}, "Ru 4d": {"electrons_per_atom": 7.4, "centre_eV": -2.13, "lower_mark_eV": -4.0, "upper_mark_eV": -0.8}, "Ga 4s": {"electrons_per_atom": 1.0, "centre_eV": -6.8, "lower_mark_eV": -8.7, "upper_mark_eV": -3.3}, "Ga 4p": {"electrons_per_atom": 2.0, "centre_eV": -2.96, "lower_mark_eV": -7.7, "upper_mark_eV": -0.7}}, "states_at_the_fermi_level_per_eV_per_atom": 0.4, "mean_states_per_eV_per_atom_in_ranges_from_the_fermi_level": {"−1.5 to 0 eV": 0.66, "−0.3 to 0 eV": 0.38, "0 to 0.3 eV": 0.39, "0 to 1.5 eV": 0.5}, "shares_at_the_fermi_level_percent": {"Ru 4d": 38, "Ga 4p": 30, "La 5d": 18, "La 4f": 5, "Ga 4s": 3, "the rest": 6}, "states_at_the_fermi_level_per_eV_per_atom_of_its_element": {"La 5d": 0.28, "La 4f": 0.073, "Ru 4d": 0.61, "Ga 4s": 0.026, "Ga 4p": 0.24}}, "structure": {"cell": {"a": 4.449, "b": 6.867, "c": 5.319, "beta": 106.51}, "sites": [["La", "2e", 0.0368, 0.25, 0.1374], ["Ru", "2e", 0.8562, 0.25, 0.5932], ["Ga", "4f", 0.3963, 0.0587, 0.7021]], "relaxed_in": "r²SCAN", "starting_structure": "a calculated one from the Open Quantum Materials Database"}, "ground_state": {"method": "r²SCAN", "program": "our DFT code", "energy_above_hull_meV_per_atom": 27, "magnetic_order": "none"}, "notes_on_the_results": {"notes": ["Within 1.5 eV of the Fermi level the density of states, per eV and atom and averaged over about 0.1 eV, is highest (1.00) at the lower end of that range. Within 1.5 eV of the Fermi level it is lowest (0.35) at +1.40 eV.", "The remaining notes are on the crystal's structure and ground state.", "The crystal lies 27 meV per atom above another structure of this formula, one from OQMD in space group Pnma."]}, "run_times": {"this_property": ["Our DFT code, r²SCAN single point with density of states (8 atoms, 280 k-points, 2,080-point k-mesh for the density of states): 33 s on 16 vCPUs (AMD EPYC)."]}}